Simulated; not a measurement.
{"formula": "Cs2ThPu3O12", "space_group": "R-3", "property": "relaxed structure and formation energy", "method": {"name": "r²SCAN+U (U = 1 eV on Pu)", "program": "dft", "known_error": "On 18 oxides and halides of Np and Pu in our tests, each left out of the fit of its elements' energies, it missed measured formation enthalpies by 0.04 eV per atom on average, but, partly against estimated enthalpies, it put some halides 0.05 to 0.27 too low."}, "notes": ["A learned potential took the relaxation's first steps, and DFT finished it. No distortion of lower symmetry was looked for, except any that an order of spins or orbitals brings, so the crystal may be unstable against one.", "The values with spin–orbit coupling rest on a further run, with no atom moved and the spins started along c. All the others leave it out.", "The hull is built from a list of measured and predicted phases of these elements, in the same method. Most of those were relaxed by a learned potential and then loosely by DFT, which in a few left the potential's cell as it was.", "The energies of the metals with a U, and of O₂, F₂ and Cl₂, each have a shift that is fitted to measured formation enthalpies.", "The density takes Pu's mass number as 244.", "A label such as O1 counts that element's sites, in the structure's order.", "The formation energy is relative to bcc Cs, fcc Th, Pu's fitted energy and O₂'s fitted energy.", "Our list of phases has no other structure of this formula, so none was compared.", "The moments on plutonium are the spins alone, without the orbital moment, which opposes the spin and is usually as large or larger. The real moments on plutonium, and their order, may be quite different, or they may vanish.", "Thorium and plutonium have no stable isotopes, so this crystal is radioactive.", "The formation energy isn't corrected for spin–orbit coupling.", "In our tests on NpO₂ and PuO₂, the gap in r²SCAN+U was 0.9 to 1.4 eV too narrow (against the measured gaps in McCleskey et al., J. Appl. Phys. 113, 013515, 2013).", "r²SCAN+U can choose the wrong magnetic order, or give one to a crystal that really has none."], "caution": "Some of these results are doubtful; see the notes after them.", "values": {"formation_energy_eV_per_atom": -2.778, "energy_above_hull_meV_per_atom": 107, "band_gap_eV": 1.33, "gap_is_direct": false, "least_direct_gap_eV": 1.36, "density_g_per_cm3": 6.6, "volume_Å3_per_atom": 19.88, "magnetic_order": "ferromagnetic", "kind_of_order_is_decided_in_this_method": false, "net_moment_μB_per_formula_unit": 6.0, "band_gap_with_spin_orbit_eV": 1.25, "dimensions_of_bonding": 3, "is_polar": false, "nearest_neighbours_Å": {"Pu–O": 1.92, "Th–O": 2.3, "Cs–O": 3.34}, "neighbours": {"Cs": "18 O at 3.34 to 4.10 Å", "Th": "6 O at 2.30 Å [ThO₆ octahedron]", "Pu": "6 O (2 at 1.92, 2 at 2.00 and 2 at 2.31 Å) [PuO₆ octahedron, uneven bonds]", "O1": "1 Pu at 2.00 Å, 1 Th at 2.30 Å and 3 Cs (1 at 3.34, 1 at 4.01 and 1 at 4.10 Å)", "O2": "2 Pu at 1.92 and 2.31 Å (141° apart) and 1 Cs at 3.62 Å"}, "shortest_distances_of_other_pairs_Å": {"Th–Pu": 3.98, "Pu–Pu": 3.99}, "lowest_mixture_of_other_formulas": [{"formula": "CsPuO4", "space_group": "P2_1/c", "share_of_atoms": 0.667, "formation_energy_eV_per_atom": -2.352, "structure_is_by_analogy": true}, {"formula": "PuO2", "space_group": "Fm-3m", "share_of_atoms": 0.167, "formation_energy_eV_per_atom": -3.613, "structure_is_from": "the Materials Project"}, {"formula": "ThO2", "space_group": "Fm-3m", "share_of_atoms": 0.167, "formation_energy_eV_per_atom": -4.293, "structure_is_from": "the Materials Project"}], "energy_above_that_mixture_meV_per_atom": 107}, "structure": {"cell": {"a": 7.981, "c": 19.467}, "sites": [["Cs", "6c", 0, 0, 0.3688], ["Th", "3a", 0, 0, 0], ["Pu", "9d", 0.5, 0, 0.5], ["O", "18f", 0.0577, 0.5234, 0.6009], ["O", "18f", 0.0812, 0.5667, 0.8518]], "relaxed_in": "r²SCAN+U (U = 1 eV on Pu)", "before_relaxation": {"source": "a calculated one from the Alexandria database", "space_group": "R-3m", "cell": {"a": 7.991, "c": 19.4}, "sites": [["Cs", "6c", 0, 0, 0.3773], ["Th", "3a", 0, 0, 0], ["Pu", "9d", 0.5, 0, 0.5], ["O", "18h", 0.1249, 0.8751, 0.1816], ["O", "18h", 0.1397, 0.8603, 0.9349]]}}, "notes_on_the_results": {"notes": ["Another state ties with parallel spins, which are shown by convention.", "The crystal's relaxation began in space group R-3m with 18 atoms in the primitive cell, and didn't keep that symmetry.", "Through its 6 O, Th shares corners with 6 Pu. Through its 6 O, Pu shares corners with 2 Th and 4 Pu (Pu–O–Pu 141°). That count leaves out Cs.", "The magnetic order is undecided, since the lowest states are too close to rank with confidence.", "Occupations of the f shells' natural orbitals, out of 1 for each spin, with U = 1 eV on Pu: Pu, majority 0.99, 0.98, 0.57, 0.48, 0.25, 0.18 × 2 and minority 0.38, 0.31, 0.18, 0.15, 0.13, 0.08, 0.00. These 5f orbitals are found without spin–orbit coupling, which would mix them, so the real states are combinations of them.", "The electrons with a U may settle in several states, and this is the lowest that a search found in this cell. The orbitals with a U have less symmetry than the starting structure, and the atoms were free to follow. An order of f orbitals can distort a crystal far more here than it really does.", "The band gap is indirect, from a point near k = (0.3, 0.3, 0.06) to Γ. Both edges of the gap belong to the majority spin. The least direct gap within one spin lies at Γ. Here k is in the reciprocal axes of the conventional cell."]}, "run_times": {"relaxation_and_ground_state": ["The learned potential PET-OMat, first guess at the structure, which DFT may not use (18 atoms): 15 s on 4 vCPUs (AMD EPYC).", "r²SCAN+U single point, 9 runs (18 atoms): from 18 s (16 k-points, light settings) to 2.4 min (3×3×3 k-mesh, spin-polarised) on 4 vCPUs (Intel Xeon), summing to 9.2 min.", "r²SCAN+U single point, 11 runs (spin-polarised): from 22 s (36 atoms, 16 k-points, light settings) to 2.6 min (72 atoms, 16 k-points, light settings) on 16 vCPUs (Intel Xeon), summing to 10 min.", "r²SCAN+U search for the lowest filling of the orbitals, 3 runs (18 atoms, 2×2×2 k-mesh, spin-polarised, light settings): 38 s to 8.6 min each on 4 vCPUs (Intel Xeon), summing to 10 min.", "r²SCAN+U relaxation, 2 runs (18 atoms, spin-polarised): 31 s (3×3×3 k-mesh, 2 steps) and 5.2 min (4×4×4 k-mesh, 13 steps) on 16 vCPUs (Intel Xeon).", "r²SCAN+U single point with band energies, 2 runs (18 atoms, 128 k-points, spin-polarised): 51 s (bands at 18 k-points) and 69 s (bands at 47 k-points) on 16 vCPUs (Intel Xeon).", "r²SCAN+U single point with band energies (18 atoms, 16 k-points, bands at 12 k-points, spin-polarised): 70 s on 4 vCPUs (Intel Xeon).", "r²SCAN+U+SOC single point with band energies (18 atoms, 16 k-points, bands at 12 k-points): 2.3 min on 16 vCPUs (Intel Xeon).", "Together these used 6.8 vCPU-hours."]}}